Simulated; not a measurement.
{"formula": "Na2CdPaSe4", "space_group": "P2/m", "property": "relaxed structure and formation energy", "method": {"name": "r²SCAN+rVV10", "program": "dft", "known_error": "On compounds of Pa to Cm in our tests, with or without rVV10, it missed over 50 measured formation enthalpies by 0.07 to 0.08 eV per atom and 147 volumes by 2.2% on average. Its competing phases and elements may have used any of our builds. Put on one zero, their energies agreed within 0.13 meV per atom in nine of ten, but about one magnetic run in fifty ended in another state."}, "notes": ["A learned potential took the relaxation's first steps, and DFT finished it. No distortion of lower symmetry was looked for, except any that an order of spins or orbitals brings, so the crystal may be unstable against one.", "The values with spin–orbit coupling rest on a further run, with no atom moved and the spins started along c. All the others leave it out. With Pa to Cm we haven't tested the coupling's effect on the formation energy against measurement, and it can differ much between functionals and between programs.", "The hull is built from a list of measured and predicted phases of these elements, in the same method. Most of those were relaxed by a learned potential and then loosely by DFT, which in a few left the potential's cell as it was.", "In our tests the cohesive energies of Th to Cm missed by up to 1 eV per atom.", "A label such as Na1 counts that element's sites, in the structure's order.", "The formation energy is relative to bcc Na, hcp Cd, tetragonal Pa and trigonal Se.", "Our list of phases has no other structure of this formula, so none was compared.", "Few compounds of Pa have been made, so a missing competing phase is likelier than usual.", "A partly filled 5f shell has several states in r²SCAN, and a calculation can end in one that is up to 0.1 eV per atom above the lowest, with another gap and another ranking of the magnetic orders.", "The moments on protactinium are the spins alone, without the orbital moment, which opposes the spin and is usually as large or larger. The real moments on protactinium, and their order, may be quite different, or they may vanish.", "Protactinium has no stable isotope, so this crystal is radioactive.", "With spin–orbit coupling a gap in r²SCAN+rVV10 is usually too narrow, so it needn't be nearer the real one than the gap without.", "r²SCAN+rVV10 can choose the wrong magnetic order, or give one to a crystal that really has none."], "caution": "Some of these results are doubtful; see the notes after them.", "structure": {"cell": {"a": 7.029, "b": 4.151, "c": 7.336, "beta": 109.67}, "sites": [["Na", "1a", 0, 0, 0], ["Na", "1e", 0.5, 0.5, 0], ["Cd", "1f", 0, 0.5, 0.5], ["Pa", "1g", 0.5, 0, 0.5], ["Se", "2m", 0.24, 0, 0.7265], ["Se", "2n", 0.2598, 0.5, 0.2586]], "relaxed_in": "r²SCAN+rVV10", "before_relaxation": {"source": "a calculated one from the Alexandria database", "space_group": "P2/m", "cell": {"a": 7.137, "b": 4.147, "c": 7.476, "beta": 109.59}, "sites": [["Na", "1a", 0, 0, 0], ["Na", "1e", 0.5, 0.5, 0], ["Cd", "1f", 0, 0.5, 0.5], ["Pa", "1g", 0.5, 0, 0.5], ["Se", "2m", 0.2408, 0, 0.7219], ["Se", "2n", 0.2652, 0.5, 0.2609]]}}, "values": {"formation_energy_eV_per_atom": -1.335, "energy_above_hull_meV_per_atom": 32, "cohesive_energy_eV_per_atom": 3.99, "band_gap_eV": 0.7, "gap_is_direct": false, "least_direct_gap_eV": 0.72, "density_g_per_cm3": 5.81, "volume_Å3_per_atom": 25.19, "magnetic_order": "antiferromagnetic", "kind_of_order_is_decided_in_this_method": true, "net_moment_μB_per_formula_unit": 0.0, "formation_energy_with_spin_orbit_eV_per_atom": -1.332, "band_gap_with_spin_orbit_eV": 0.55, "dimensions_of_bonding": 3, "is_polar": false, "nearest_neighbours_Å": {"Cd–Se": 2.83, "Pa–Se": 2.85, "Na–Se": 2.93}, "neighbours": {"Na1": "6 Se (4 at 2.98 and 2 at 3.02 Å) [NaSe₆ octahedron, angles 86 to 94°]", "Na2": "6 Se (2 at 2.93 and 4 at 3.03 Å) [NaSe₆ octahedron, angles 86 to 94°]", "Cd": "6 Se (4 at 2.83 and 2 at 2.94 Å) [CdSe₆ octahedron, angles 86 to 94°]", "Pa": "6 Se (2 at 2.85 and 4 at 2.88 Å) [PaSe₆ octahedron]", "Se1": "2 Cd at 2.83 Å, 1 Pa at 2.85 Å and 3 Na (1 at 3.02 and 2 at 3.03 Å)", "Se2": "2 Pa at 2.88 Å, 3 Na (1 at 2.93 and 2 at 2.98 Å) and 1 Cd at 2.94 Å"}, "lowest_mixture_of_other_formulas": [{"formula": "Na2PaSe3", "space_group": "C2/m", "share_of_atoms": 0.75, "formation_energy_eV_per_atom": -1.581, "structure_is_from": "OQMD"}, {"formula": "CdSe", "space_group": "P6_3mc", "share_of_atoms": 0.25, "formation_energy_eV_per_atom": -0.726, "structure_is_from": "the Materials Project"}], "energy_above_that_mixture_meV_per_atom": 32}, "notes_on_the_results": {"notes": ["Through its 6 Se, Na1 shares edges with 6 Na, 4 Cd and 2 Pa, and corners with 6 Pa. Through its 6 Se, Na2 shares edges with 6 Na, 2 Cd and 4 Pa, and corners with 6 Cd. Through its 6 Se, Cd shares edges with 6 Na, 2 Cd and 4 Pa, and corners with 6 Na. Through its 6 Se, Pa shares edges with 6 Na, 4 Cd and 2 Pa, and corners with 6 Na.", "Against the structure on which the magnetic orders were first compared, the lowest one's relaxation strains the crystal by up to 1.9%.", "Its gap is called direct or indirect in the zone of the magnetic cell, which is 4 times as large as the crystal's primitive cell and folds its bands. r²SCAN puts the filled 5f levels of protactinium too high and the empty ones too low, so the real gap may be much wider than r²SCAN's.", "Spin–orbit coupling changes the gap by at most a third, and on average narrows the direct gaps by under a third of the least one, so the bands are taken not to be inverted by it. Its band edges weren't searched for again with spin–orbit coupling, so its gap with that may be too wide."]}, "run_times": {"relaxation_and_ground_state": ["The learned potential PET-MAD, first guess at the structure, which DFT may not use (8 atoms): 15 s on 4 vCPUs (AMD EPYC).", "r²SCAN+rVV10 single point, 2 runs (8 atoms): 7 s (50 k-points, spin-polarised) and 8 s (240 k-points, light settings) on 4 vCPUs (AMD EPYC).", "r²SCAN+rVV10 single point, 12 runs (spin-polarised): from 6 s (8 atoms, 240 k-points, light settings) to 20 s (16 atoms, 216 k-points) on 16 vCPUs, summing to 2.5 min.", "r²SCAN+rVV10 relaxation (8 atoms, 200 k-points, spin-polarised, 4 steps): 18 s on 16 vCPUs (Intel Xeon).", "r²SCAN+rVV10 single point, 7 runs (spin-polarised): from 21 s (8 atoms, 240 k-points, light settings) to 1.9 min (16 atoms, 120 k-points, light settings) on 16 vCPUs, summing to 7.9 min.", "r²SCAN+rVV10 relaxation (32 atoms, 75 k-points, spin-polarised, 6 steps): 25 min on 16 vCPUs (Intel Xeon).", "r²SCAN+rVV10 single point with band energies, 3 runs (32 atoms, spin-polarised): from 1.8 min (24 k-points, bands at 11 k-points) to 3.1 min (75 k-points, bands at 68 k-points) on 16 vCPUs (AMD EPYC), summing to 7.4 min.", "r²SCAN+rVV10+SOC single point with band energies (32 atoms, 24 k-points, bands at 11 k-points): 40 min on 16 vCPUs (Intel Xeon).", "Together these used 22 vCPU-hours."]}}